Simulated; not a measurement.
{"formula": "BaMo4O8(PO4)2", "space_group": "I-42m", "property": "Seebeck coefficient against doping and temperature", "of": {"carriers": "electrons"}, "method": {"name": "Boltzmann equation at a constant relaxation time, on HSE06's bands with spin–orbit coupling, as our own script fitted them to its levels and r²SCAN's", "program": "The DFT code and BoltzTraP2 26.3.1", "known_error": "In our only tests with gaps over 1 eV in r²SCAN, on three oxides and TiCoSb, whose gaps reach 2.2 eV, it fell short of all 14 measured coefficients, typically by a third."}, "notes": ["BoltzTraP2 interpolated the bands from 63 k-points that symmetry leaves distinct, and misses further points near the edges by about 1 meV.", "Each mass is that of one parabolic band with as many electrons and the same conductivity or Seebeck coefficient.", "While one sign of carrier conducts, the coefficient depends on how the relaxation time changes with energy, and not on its length. The second set of values has scattering in proportion to the density of states, which in doped crystals missed measurements by more, nearly always falling short, and sometimes had the wrong sign.", "Doping only moves the Fermi level in the static crystal's bands, which is crude at 10²¹ per cm³. Phonon drag and polarons are left out, and whether the crystal can be so doped or so heated isn't calculated.", "The remaining notes are on the crystal's structure and ground state.", "A U works against bonds between atoms of Mo or W, and favours moments in their place. There are such bonds in this crystal, whose energy above the hull may therefore be much too high, unless the competing phases have them too.", "In our tests on oxides, the gap in r²SCAN with a U missed measured ones by 0.5 eV on average, and was about as often too wide as too narrow."], "caution": "Some of these results are doubtful; see the notes after them.", "structure": {"cell": {"a": 7.483, "c": 11.234}, "sites": [["Ba", "2a", 0, 0, 0], ["Mo", "8i", 0.1221, 0.1221, 0.3695], ["P", "4c", 0, 0.5, 0], ["O", "8i", 0.1286, 0.1286, 0.5863], ["O", "8i", 0.1414, 0.1414, 0.2205], ["O", "16j", 0.1144, 0.3747, 0.922]], "relaxed_in": "r²SCAN+U (U = 2.7 eV on Mo)", "starting_structure": "a measured one from the Crystallography Open Database"}, "values": {"net_doping_per_cm3": [1e+18, 1e+19, 1e+20, 1e+21], "seebeck_coefficient_microvolt_per_K": {"300 K": [-799, -601, -402, -199], "600 K": [-817, -618, -419, -216], "900 K": [-840, -642, -444, -243]}, "seebeck_coefficient_with_scattering_by_density_of_states_microvolt_per_K": {"300 K": [-795, -596, -398, -198], "600 K": [-837, -639, -440, -241], "900 K": [-907, -709, -511, -317]}, "seebeck_coefficient_by_axis_microvolt_per_K": {"a": {"300 K": [-799, -600, -401, -198], "600 K": [-812, -614, -415, -211], "900 K": [-825, -627, -428, -226]}, "c": {"300 K": [-814, -617, -419, -219], "600 K": [-957, -759, -562, -371], "900 K": [-1043, -845, -647, -450]}}, "conductivity_over_relaxation_time_1e18_per_ohm_m_s": {"300 K": [0.0017, 0.017, 0.17, 1.6], "600 K": [0.001, 0.01, 0.1, 0.95], "900 K": [0.00076, 0.0076, 0.075, 0.71]}, "conductivity_over_relaxation_time_by_axis_1e18_per_ohm_m_s": {"a": {"300 K": [0.0026, 0.025, 0.25, 2.4], "600 K": [0.0015, 0.015, 0.15, 1.4], "900 K": [0.0011, 0.011, 0.1, 0.98]}, "c": {"300 K": [9.6e-05, 0.00097, 0.0096, 0.091], "600 K": [9.1e-05, 0.00091, 0.0091, 0.091], "900 K": [0.00016, 0.0016, 0.016, 0.17]}}, "fermi_level_above_the_conduction_band_bottom_eV": {"300 K": [-0.2, -0.14, -0.08, -0.02], "600 K": [-0.44, -0.32, -0.2, -0.08], "900 K": [-0.68, -0.5, -0.32, -0.14]}, "conductivity_mass_in_electron_masses": {"300 K": [16, 16, 16, 18], "600 K": [27, 27, 28, 30], "900 K": [37, 37, 38, 40]}, "seebeck_mass_in_electron_masses": {"300 K": [11, 11, 11, 9.5], "600 K": [6.1, 6.1, 6.1, 5.5], "900 K": [4.9, 4.9, 4.9, 4.6]}, "highest_power_factor_over_relaxation_time_1e10_W_per_m_K2_s": {"300 K": 6.3, "600 K": 4.5, "900 K": 4.2}, "doping_at_that_power_factor_per_cm3": {"300 K": 1e+21, "600 K": 1e+21, "900 K": 1e+21}, "seebeck_coefficient_at_that_power_factor_microvolt_per_K": {"300 K": -202, "600 K": -216, "900 K": -243}, "gap_of_these_bands_eV": 3.16}, "ground_state": {"method": "r²SCAN+U", "program": "dft", "energy_above_hull_meV_per_atom": 41, "magnetic_order": "none"}, "notes_on_the_results": {"notes": ["The electrons are so heavy that they may hop rather than move in bands, which the calculation assumes.", "The bands are r²SCAN's, corrected by a fit to HSE06's own levels at 35 k-points. Near the edges the fit misses a point that is left out of it by about 2 meV, on average.", "The bands have a gap of 3.16 eV, against a gap of 2.26 eV in r²SCAN with spin–orbit coupling.", "Within 0.3 eV of their bottom, the conduction bands have minima at the zone-boundary point k = (0.5, 0, 0.5) (2 valleys), at the zone-boundary point k = (0.5, 0.5, 0.5) (one valley, in one spin–orbit branch, 0.03 eV higher), at a point near k = (0.69, 0.31, 0) (4 valleys, in one spin–orbit branch, 0.23 eV higher) and at the zone-boundary point k = (0.5, 0.5, 0) (2 valleys, in one spin–orbit branch, 0.24 eV higher). Here k is in the reciprocal axes of the conventional cell. Valleys with a barrier of under 15 meV between them count as one. Where the coupling parts the spins, a valley that is named for a point may lie beside it.", "The values without an axis are for grains of all orientations side by side. It can conduct under 5% as well along c as it does at best, so the coefficient there is of little use.", "The highest power factor is sought among the dopings of 10¹⁷ to 10²¹ per cm³ that give the coefficient the carriers' own sign, and leave the Fermi level within 0.5 eV of the gap. At 600 and 900 K it is still rising at one of those limits."]}, "run_times": {"this_property": ["r²SCAN single point, 2 runs (23 atoms): 13 s (3×3×3 k-mesh) and 20 s (5×5×5 k-mesh) on 4 vCPUs (Intel Xeon).", "r²SCAN single point with band energies, 2 runs (23 atoms, 3×3×3 k-mesh): 11 s (bands at 32 k-points) and 24 s (bands at 43 k-points) on 16 vCPUs (Intel Xeon).", "r²SCAN+SOC single point with band energies, 3 runs (23 atoms, 3×3×3 k-mesh): from 24 s (bands at 5 k-points) to 2.1 min (bands at 85 k-points) on 16 vCPUs (Intel Xeon), summing to 3.2 min.", "Gaussian-process model of a hybrid's correction to the bands, 3 runs: 1 s each on 4 vCPUs (AMD EPYC), summing to 3 s.", "HSE06+SOC single point with band energies, 3 runs (23 atoms, 16 k-points, light settings): from 1.9 min (bands at 9 k-points) to 5.9 min (bands at 12 k-points) on 32 vCPUs (Intel Xeon), summing to 11 min.", "BoltzTraP2, band interpolation and Boltzmann transport (23 atoms, 24 bands, 63 irreducible k-points): 5 s on 4 vCPUs (AMD EPYC).", "BoltzTraP2, band interpolation and search for valleys (23 atoms, 24 bands, 63 irreducible k-points): 3 s on 4 vCPUs (AMD EPYC).", "Together these used 6.9 vCPU-hours."]}}